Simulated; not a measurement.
{"material": "amorphous SiO₂/largely crystalline HfO₂ with an oxide layer of 75% Ti and 25% Pm", "family": "dipole layers between amorphous silica and largely crystalline hafnia", "design": {"dopant": "Ti", "codopant": "Pm", "share": 25}, "added_cations_1e14_per_cm2": {"Pm": 1.81, "Ti": 5.44}, "method": "Learned potentials made this structure. NEP89 quenched the two films, and PET-MAD relaxed them, and then, with every mass set to 25 u, melted the middle of the stack at 5000 K, held it at 3200 K for 4.5 ps, cooled it to 1400 K in 9 ps and then to 100 K, and relaxed it. r²SCAN in our DFT code at 500 eV (PAW, Γ point, dipole correction) then relaxed it for up to 12 steps, towards 0.12 eV/Å. Atoms tagged 0 stayed where the potentials put them, and those tagged 2 moved as one body. The undoped stacks' and crystalline oxides' values were calculated beforehand in our DFT code, with the same PAW files. A threshold shift is the vacuum step of a blank, which is the same stack with a layer of HfO₂, less this stack's. The learned potential is poor for open 4f shells, so it melted La in place of Pm, and only the DFT relaxation tells the two apart. There Pm is trivalent, with its 4f electrons held in the core, so their levels are left out of the gap.", "check_against_measurements": "This method missed its check: for six elements, differences between mean shifts were 0.32 V off, where 0.25 was allowed and predicting no change gives 0.44. That supports a large change's direction, and not its size. The other quantities are unchecked. No measured shift was compared for Pm. Measured with Ti alone, in other stacks: about +0.25 V for 1 nm of its oxide (Maeng et al., Applied Physics Letters 96, 082905, 2010).", "limits": "There is no silicon channel, gate metal or fixed charge, and the layer was put at the interface by hand. The potentials have no explicit long-range electrostatics. PET-MAD's energies favour large dipoles more than r²SCAN's do, so it probably exaggerates differences between layers. The slab's free faces can set its gap. The melt's height is fixed by an assumed volume for each oxide, which the added thickness mostly repeats.", "note": "This is one small glass. Its step scatters from glass to glass by 0.6 to 1.2 V, depending on the layer, so only the mean of many is a prediction. A state's shares are as our DFT code divides it among the atoms, and another division would give other shares.", "caution": "Some of these results are doubtful; see the notes after them.", "zero_of_the_shifts": "The blank only adds HfO₂ to HfO₂, which should shift nothing, yet its vacuum step lies 0.26 ± 0.05 V from that of the stack with no layer, for an unknown cause. So the zero of these shifts is unsure by about that much, and those from the blank were mostly more negative than the measured ones. This layer's mean shift is negative from the blank and positive from the stack with no layer, so the calculation doesn't show which way it moves a threshold.", "threshold_shift_of_all_cells_V": {"mean": -0.133, "standard_error": 0.073, "cells": 127, "mean_from_the_stack_with_no_layer": 0.135}, "r2SCAN": {"vacuum_step_hafnia_less_silica_eV": 0.114, "slab_gap_eV": 2.467, "highest_filled_state_shares": {"O": 0.95, "Si": 0.0, "Hf": 0.05, "Ti": 0.0, "Pm": 0.0}, "lowest_empty_state_shares": {"O": 0.21, "Si": 0.01, "Hf": 0.0, "Ti": 0.77, "Pm": 0.0}, "threshold_shift_V": -0.661, "largest_force_left_eV_per_angstrom": 0.557, "dopants": {"Pm": {"effective_coordination_number": 5.26, "oxygen_bond_angstrom": 2.329, "share_of_its_oxygens_on_Si": 0.7, "share_of_its_oxygens_on_Hf": 0.0}, "Ti": {"effective_coordination_number": 4.46, "oxygen_bond_angstrom": 1.869, "share_of_its_oxygens_on_Si": 0.41, "share_of_its_oxygens_on_Hf": 0.32}}, "Si_O_Si_bridges": 40, "oxygens_on_one_Si": 16, "O_O_bonds": 0}, "structure_from_the_learned_potentials": {"cell_angstrom": [10.5, 10.5, 29.0], "elements": "O O Si Si O O O O O Si O O O Si Si Si O O Si O Si O O Si O Si O Si O O O O O O O Si Si O Si O Si Si Si O O O Si Si O Si O O O O Si O O Si O O O O O O Si O O O O O Si O Hf O O O O Hf Hf Hf O O O O O Hf O Hf O Hf O O O O Hf Hf O O Hf O O O Hf Hf Hf O O O O Hf O O Hf O O Hf Hf O O O O O O O O Hf O Hf O O O O Hf O O O Hf Hf O Hf O O Hf O Ti O O O Ti O Ti O Ti O O O Ti O Ti O O Pm O O O Pm O", "tags": "01011100010100111110101100111011011000000010000101000001101110110101001122121222111121212111222212121112122211222112112212211112111212212221121211111111111111111111111", "positions_angstrom": [[4.548, 9.423, 6.223], [9.779, 3.335, 9.392], [1.286, 8.733, 8.832], [0.681, 2.539, 9.684], [5.03, 0.754, 15.548], [3.638, 2.492, 10.862], [8.358, 1.677, 8.393], [8.595, 7.397, 7.686], [8.01, 4.345, 7.498], [4.342, 6.455, 10.224], [7.079, 8.586, 5.733], [0.859, 1.509, 10.95], [4.397, 6.359, 8.61], [4.321, 5.8, 7.113], [3.453, 8.663, 12.206], [1.393, 1.925, 16.361], [8.955, 6.045, 9.96], [0.099, 8.43, 14.648], [0.623, 8.561, 13.156], [0.946, 1.65, 8.375], [9.365, 7.295, 9.095], [2.76, 8.645, 8.144], [5.921, 1.33, 9.669], [6.144, 0.861, 14.43], [8.089, 6.135, 5.507], [7.242, 4.876, 6.154], [8.288, 9.903, 12.211], [4.63, 2.396, 9.579], [3.049, 10.228, 11.854], [6.336, 0.711, 5.251], [3.9, 7.902, 10.825], [3.362, 5.34, 10.877], [6.229, 2.314, 7.29], [5.815, 6.068, 10.79], [2.11, 7.973, 12.844], [0.662, 1.818, 6.764], [0.393, 9.435, 6.157], [3.767, 2.085, 8.225], [6.037, 2.273, 5.693], [2.039, 2.406, 6.188], [8.977, 3.139, 7.962], [6.831, 1.205, 8.291], [1.5, 0.076, 11.404], [0.237, 0.528, 5.858], [6.647, 10.227, 7.67], [4.456, 2.57, 5.552], [3.451, 2.866, 6.808], [8.709, 8.524, 11.507], [1.895, 8.942, 5.715], [2.747, 3.872, 11.154], [9.952, 2.892, 6.679], [6.951, 3.549, 5.181], [3.434, 4.455, 7.09], [9.718, 8.455, 5.564], [8.378, 7.651, 6.099], [7.263, 10.159, 14.739], [1.636, 3.786, 9.974], [3.227, 8.516, 6.57], [8.912, 8.666, 9.922], [10.058, 7.796, 12.157], [1.256, 0.409, 15.8], [3.613, 6.975, 6.243], [5.315, 4.125, 12.543], [5.363, 3.83, 9.691], [6.135, 9.835, 6.173], [7.472, 3.895, 11.157], [0.512, 7.299, 9.008], [0.6, 10.123, 12.67], [0.296, 9.447, 7.77], [5.799, 5.492, 6.547], [5.987, 4.481, 11.079], [1.287, 9.55, 10.188], [1.55, 0.156, 22.289], [5.385, 8.91, 21.81], [9.512, 7.426, 19.616], [0.181, 0.16, 23.762], [1.49, 7.154, 20.153], [9.387, 1.906, 23.389], [1.549, 7.156, 22.288], [9.387, 8.905, 23.392], [7.64, 4.845, 14.123], [8.859, 2.24, 19.246], [6.723, 0.092, 20.222], [4.648, 8.458, 13.315], [5.43, 7.159, 23.768], [7.945, 6.914, 18.542], [8.242, 0.156, 23.818], [5.348, 5.14, 19.559], [2.662, 1.906, 22.005], [0.363, 5.491, 19.587], [4.496, 3.512, 18.422], [2.908, 2.492, 16.538], [0.182, 7.159, 23.762], [8.241, 3.657, 23.816], [4.134, 8.905, 23.393], [6.798, 7.156, 22.294], [1.508, 5.663, 17.987], [0.134, 5.412, 21.805], [0.28, 1.779, 19.688], [7.91, 1.907, 22.006], [6.745, 7.823, 14.586], [0.978, 8.669, 17.796], [7.773, 3.613, 18.236], [1.549, 3.656, 22.288], [5.392, 9.094, 19.584], [8.241, 7.156, 23.819], [5.43, 0.158, 23.767], [7.91, 5.407, 22.005], [1.071, 3.648, 20.121], [4.775, 1.673, 17.35], [7.912, 8.906, 22.006], [5.43, 3.658, 23.768], [4.134, 5.406, 23.394], [3.092, 7.68, 15.974], [6.714, 3.828, 20.093], [4.135, 1.905, 23.395], [7.889, 0.429, 18.668], [6.39, 7.064, 19.997], [0.135, 8.911, 21.806], [5.384, 5.411, 21.811], [4.167, 5.988, 18.015], [0.181, 3.658, 23.76], [2.989, 3.657, 23.816], [8.726, 10.21, 16.798], [9.306, 2.906, 13.053], [0.013, 9.497, 16.293], [6.76, 1.852, 17.723], [6.799, 0.155, 22.295], [9.627, 10.384, 19.427], [5.296, 3.412, 15.85], [9.115, 5.101, 18.708], [2.99, 0.156, 23.817], [2.634, 7.324, 17.936], [0.134, 1.911, 21.803], [2.663, 8.907, 22.002], [3.673, 8.254, 19.298], [9.386, 5.406, 23.39], [6.798, 3.657, 22.294], [5.383, 1.912, 21.81], [3.851, 4.523, 16.681], [7.491, 7.617, 12.074], [2.989, 7.156, 23.815], [0.424, 8.922, 19.778], [2.662, 5.407, 22.004], [4.704, 7.563, 15.205], [5.513, 8.341, 16.612], [8.485, 7.541, 16.672], [7.114, 8.952, 18.31], [7.292, 8.822, 16.253], [1.479, 0.171, 20.186], [5.953, 4.224, 14.316], [0.684, 1.938, 17.78], [6.659, 8.962, 13.218], [5.87, 0.297, 12.896], [2.445, 4.99, 15.322], [6.676, 5.354, 18.0], [9.067, 3.704, 14.721], [0.597, 2.855, 15.236], [1.363, 4.221, 14.245], [8.58, 3.416, 16.38], [4.658, 0.132, 18.483], [9.059, 5.353, 12.035], [6.844, 2.31, 14.12], [4.979, 5.724, 15.121], [10.291, 5.126, 14.186], [7.796, 1.675, 11.952], [2.097, 3.822, 12.606]]}, "structure_after_r2SCAN": {"cell_angstrom": [10.5, 10.5, 29.0], "elements": "O O Si Si O O O O O Si O O O Si Si Si O O Si O Si O O Si O Si O Si O O O O O O O Si Si O Si O Si Si Si O O O Si Si O Si O O O O Si O O Si O O O O O O Si O O O O O Si O Hf O O O O Hf Hf Hf O O O O O Hf O Hf O Hf O O O O Hf Hf O O Hf O O O Hf Hf Hf O O O O Hf O O Hf O O Hf Hf O O O O O O O O Hf O Hf O O O O Hf O O O Hf Hf O Hf O O Hf O Ti O O O Ti O Ti O Ti O O O Ti O Ti O O Pm O O O Pm O", "tags": "01011100010100111110101100111011011000000010000101000001101110110101001122121222111121212111222212121112122211222112112212211112111212212221121211111111111111111111111", "positions_angstrom": [[4.548, 9.423, 6.223], [9.807, 3.392, 9.346], [1.286, 8.733, 8.832], [0.692, 2.591, 9.653], [4.692, 0.783, 15.576], [3.693, 2.49, 10.832], [8.358, 1.677, 8.393], [8.595, 7.397, 7.686], [8.01, 4.345, 7.498], [4.344, 6.461, 10.222], [7.079, 8.586, 5.733], [0.898, 1.587, 10.923], [4.397, 6.359, 8.61], [4.321, 5.8, 7.113], [3.347, 8.678, 12.154], [1.293, 2.085, 16.336], [8.927, 6.245, 10.154], [0.128, 8.62, 14.694], [0.532, 8.732, 13.172], [0.946, 1.65, 8.375], [9.358, 7.359, 9.13], [2.76, 8.645, 8.144], [5.926, 1.319, 9.666], [5.742, 0.851, 14.405], [8.089, 6.135, 5.507], [7.242, 4.876, 6.154], [8.121, 10.242, 12.005], [4.664, 2.404, 9.55], [3.027, 10.252, 11.803], [6.336, 0.711, 5.251], [3.836, 7.892, 10.805], [3.398, 5.331, 10.872], [6.229, 2.314, 7.29], [5.831, 6.094, 10.793], [1.967, 8.036, 12.769], [0.662, 1.818, 6.764], [0.393, 9.435, 6.157], [3.767, 2.085, 8.225], [6.037, 2.273, 5.693], [2.039, 2.406, 6.188], [8.977, 3.139, 7.962], [6.831, 1.205, 8.291], [1.489, 0.144, 11.366], [0.237, 0.528, 5.858], [6.647, 10.227, 7.67], [4.456, 2.57, 5.552], [3.451, 2.866, 6.808], [8.624, 8.872, 11.361], [1.895, 8.942, 5.715], [2.793, 3.857, 11.105], [9.952, 2.892, 6.679], [6.951, 3.549, 5.181], [3.434, 4.455, 7.09], [9.718, 8.455, 5.564], [8.378, 7.651, 6.099], [6.903, 10.191, 14.645], [1.713, 3.798, 9.896], [3.227, 8.516, 6.57], [8.978, 8.842, 9.807], [9.821, 8.091, 12.242], [1.071, 0.52, 15.975], [3.613, 6.975, 6.243], [5.359, 4.035, 12.426], [5.452, 3.82, 9.634], [6.135, 9.835, 6.173], [7.579, 4.059, 11.192], [0.512, 7.299, 9.008], [0.593, 10.271, 12.655], [0.296, 9.447, 7.77], [5.799, 5.492, 6.547], [6.048, 4.496, 11.018], [1.264, 9.582, 10.174], [1.654, 0.181, 22.177], [5.489, 8.936, 21.698], [9.557, 7.437, 19.581], [0.286, 0.185, 23.65], [1.59, 7.191, 19.989], [9.491, 1.931, 23.278], [1.653, 7.181, 22.176], [9.491, 8.93, 23.28], [7.533, 4.714, 14.132], [8.842, 2.14, 19.239], [6.949, 0.055, 20.11], [4.55, 8.464, 13.259], [5.534, 7.184, 23.656], [8.048, 6.94, 18.422], [8.346, 0.181, 23.706], [5.441, 5.167, 19.469], [2.766, 1.931, 21.894], [0.507, 5.468, 19.476], [4.413, 3.578, 18.484], [2.826, 2.57, 16.57], [0.286, 7.184, 23.651], [8.346, 3.682, 23.704], [4.238, 8.93, 23.281], [6.902, 7.182, 22.182], [1.79, 5.538, 17.923], [0.239, 5.437, 21.693], [0.291, 1.82, 19.574], [8.014, 1.932, 21.894], [6.915, 7.835, 14.307], [1.051, 8.537, 17.7], [7.905, 3.635, 18.19], [1.654, 3.682, 22.177], [5.547, 9.096, 19.523], [8.345, 7.18, 23.707], [5.534, 0.183, 23.655], [8.015, 5.432, 21.893], [1.155, 3.653, 20.043], [4.763, 1.778, 17.378], [8.017, 8.931, 21.894], [5.534, 3.683, 23.656], [4.238, 5.431, 23.282], [3.115, 7.705, 15.946], [6.804, 3.855, 19.994], [4.239, 1.93, 23.283], [7.888, 0.447, 18.424], [6.508, 7.094, 19.912], [0.239, 8.936, 21.694], [5.488, 5.436, 21.699], [4.323, 6.065, 17.909], [0.286, 3.683, 23.649], [3.093, 3.682, 23.704], [8.507, 10.286, 16.461], [9.021, 2.355, 13.512], [-0.118, 9.544, 16.425], [6.772, 1.948, 17.61], [6.903, 0.18, 22.183], [9.842, 10.342, 18.661], [5.132, 3.557, 15.946], [9.278, 5.12, 18.58], [3.094, 0.181, 23.705], [2.747, 7.371, 17.938], [0.239, 1.936, 21.692], [2.767, 8.932, 21.89], [3.793, 8.36, 19.216], [9.49, 5.431, 23.279], [6.902, 3.682, 22.182], [5.487, 1.937, 21.698], [3.602, 4.575, 16.777], [7.323, 7.974, 11.763], [3.093, 7.181, 23.704], [0.439, 8.923, 19.636], [2.766, 5.432, 21.892], [4.644, 7.569, 15.09], [5.59, 8.325, 16.42], [8.678, 7.629, 16.583], [7.172, 8.914, 18.16], [7.328, 8.785, 16.037], [1.436, 0.197, 20.072], [5.807, 4.207, 14.331], [0.551, 2.386, 17.716], [6.493, 9.106, 13.062], [5.568, 0.344, 12.827], [2.37, 5.112, 15.196], [6.809, 5.364, 17.925], [9.109, 3.636, 14.664], [0.616, 2.988, 15.102], [1.334, 4.347, 14.06], [8.656, 3.396, 16.339], [4.87, 0.196, 18.46], [8.503, 5.923, 12.294], [6.392, 2.302, 14.158], [4.918, 5.784, 14.862], [10.184, 5.075, 13.742], [7.409, 1.902, 12.142], [2.187, 3.761, 12.569]]}, "notes_on_the_results": {"known_limit": "Where our DFT code holds a lanthanide's 4f shell in the core, it uses pslibrary's PAW files with an added f projector. That projector was set by agreement with VASP, so a repeat in VASP isn't wholly independent. "}, "run_times": ["melt and quench of 2 cells with the learned potential PET-MAD, 64 runs (167 atoms): 2,032 to 8,424 s each on 4 vCPUs (AMD EPYC, Intel Xeon).", "r²SCAN relaxation in our DFT code, 128 runs (167 atoms): 123 to 1,285 s each on 16 vCPUs (AMD EPYC, Intel Xeon).", "HSE06 single point in our DFT code, 4 runs (167 atoms): 502 to 1,219 s each on 16 vCPUs (AMD EPYC, Intel Xeon)."]}